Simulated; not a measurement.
{"reaction": "Hf(NH2)3(NMe2) → Hf(NH2)2(NMe2) + NH2", "what": "Loss of NH2 from triamido(dimethylamido)hafnium as a radical, in the gas", "ligands": {"NH2": "amido", "NMe2": "dimethylamido"}, "about": "Each species is calculated as one uncharged molecule in vacuum, in its lowest form found, whatever its form in a real solid, liquid or vapour. Molecules are chosen to fill series, and some have never been made.", "series": ["Loss of NH2 from M(NH2)3(NMe2) as a radical, in the gas", "Loss of X from Hf(NMe2)X3 as a radical, in the gas", "Loss of NH2 from Hf(NH2)3Z as a radical, in the gas", "Loss of NH2 from Hf(NH2)ₙ(NMe2)₄₋ₙ as a radical, in the gas"], "method": {"program": "The DFT code, in Gaussian basis sets, with all electrons and scalar relativity (X2C).", "structures": "Shapes, conformers and spins were searched with the learned potential OrbMol-v2. The lowest few of each spin were then relaxed in PBE0-D3(BJ), which also gave the harmonic vibrations. That used x2c-TZVPPall on C and H, and the energies' basis on other atoms.", "energies": "Single points on those structures, each with a search for lower electronic states, in x2c-TZVPPall (quadruple zeta from K on) with added diffuse functions, and with no counterpoise correction. Open shells are unrestricted, and so is a singlet where that lowers it. Each species has the spin that is lowest in ωB97M-V, which is the main method. ωB97M(2) is a double hybrid. Its second-order term can fail badly for a partly filled d shell, above all in the first row.", "CCSD(T)": "On restricted Hartree–Fock orbitals, in x2c-TZVPPall, plus MP2's change on going to x2c-QZVPPall with added diffuse functions. Hf to Hg instead have cc-pwCVTZ-PP and cc-pwCVQZ-PP, with core potentials. The valence is correlated, with any shells just under it, and the rest is frozen. It isn't extrapolated to a complete basis.", "thermal_terms": "An ideal gas at 1 bar, of rigid rotors with PBE0-D3(BJ)'s unscaled harmonic vibrations. The entropy of modes under about 100 cm⁻¹ is damped by Grimme's formula. Only one conformer counts, so entropies and free energies of floppy molecules are rough. All the methods share these terms, and the spin–orbit shift.", "charges_and_bond_orders": "Intrinsic charges and spin populations come from the DFT code's own form of intrinsic atomic orbitals, and bond orders are Wiberg–Mayer indices in similar orbitals.", "spin_orbit_coupling": "Its shift is that of self-consistent two-component PBE0, in a triple-zeta basis with spin–orbit core potentials on heavy atoms. A light degenerate radical has its first-order lowering instead, and a free F, Cl or Br atom has its hydride's shift plus that lowering (an atom's from the DFT code's built-in PBE atom)."}, "check_against_measurements": "This reaction counts as unchecked, as the check had too few cases like it. On 30 measured transition metals' bond enthalpies (nearly all to F, Cl or methyl, and none of them to Zr or Hf), ωB97M-V is off by a mean of 18 kJ/mol (4.8%), and passes the marks that were set beforehand.", "check_of_the_search": "Of 139 random reactions that were searched again, with 2.5 times the effort and other random starts, 0 of 263 species and 2 of 32 saddles came out over 4 kJ/mol lower. The largest fall in a barrier was 41 kJ/mol (13%). The reaction enthalpies moved by a mean of 0.1 kJ/mol (0.04%). That leaves out 1 whose repeat hadn't ended.", "doubts": ["Some of these results are doubtful; see the notes after them."], "products_less_reactants": {"enthalpy_at_298_K_kJ_per_mol": {"ωB97M-V": 444.0, "PBE0-D3(BJ)": 423.5, "r²SCAN-D4": 416.9, "ωB97M(2)": 442.8, "CCSD(T)": 438.4}, "agreement": "The 5 values agree on its sign. They span 27 kJ/mol, or 6% of ωB97M-V's.", "its_parts_kJ_per_mol": {"ωB97M-V electronic energy": 455.5, "spin–orbit shift": 0.1, "PBE0-D3(BJ) zero-point energy": -15.6, "heating to 298 K": 4.0}, "PBE0-D3(BJ)_entropy_at_298_K_J_per_mol_K": 157, "ωB97M-V_Gibbs_energy_at_1_bar_kJ_per_mol": {"298 K": 397, "500 K": 365, "700 K": 335}, "D3(BJ)_dispersion's_part_of_PBE0's_value_kJ_per_mol": 7.6}, "the_broken_bond_in_PBE0-D3(BJ)": {"ligand": "NH2", "distances_Å": {"Hf–N": 2.041}, "bond_order": 1.0, "relaxed_force_constant_N_per_m": 299, "ligand's_intrinsic_charge_e": -0.39, "ligand's_Bader_charge_e": -0.64, "electronic_energy_to_part_the_unrelaxed_fragments_kJ_per_mol": 459, "their_relaxation_afterwards_kJ_per_mol": {"the rest": -23, "the ligand": -2}}, "ceilings_on_the_rate": {"method": "A rough ceiling, as no path was searched: the equilibrium constant, times the rate at which the two products would rejoin if every collision of hard spheres 5 Å across did so, and at most kT/h. A barrier to rejoining, a change of spin or the need to line up makes the real rate lower, perhaps by powers of ten. It's the forward rate alone, in the high-pressure limit, so a small molecule at a reactor's pressure can be far slower, and a surface far faster. The rates aren't checked against measurements, and an error of 10 kJ/mol changes one 8-fold at 300 °C. The methods share their entropies, whose error can be tenfold too, and isn't in the spread.", "200 °C": {"log10_of_the_rate_per_s": {"ωB97M-V": -30.8, "PBE0-D3(BJ)": -28.6, "r²SCAN-D4": -27.8, "ωB97M(2)": -30.7, "CCSD(T)": -30.2}, "spread_across_methods_in_powers_of_ten": 3.0, "in_ωB97M-V": {"set_by": "the products' parting", "ΔH_kJ_per_mol": 443, "log10_of_the_prefactor_of_exp(−ΔH/RT)_per_s": 18.0}}, "300 °C": {"log10_of_the_rate_per_s": {"ωB97M-V": -22.3, "PBE0-D3(BJ)": -20.5, "r²SCAN-D4": -19.9, "ωB97M(2)": -22.2, "CCSD(T)": -21.8}, "spread_across_methods_in_powers_of_ten": 2.5, "in_ωB97M-V": {"set_by": "the products' parting", "ΔH_kJ_per_mol": 441, "log10_of_the_prefactor_of_exp(−ΔH/RT)_per_s": 17.9}}, "400 °C": {"log10_of_the_rate_per_s": {"ωB97M-V": -16.4, "PBE0-D3(BJ)": -14.8, "r²SCAN-D4": -14.3, "ωB97M(2)": -16.3, "CCSD(T)": -15.9}, "spread_across_methods_in_powers_of_ten": 2.1, "in_ωB97M-V": {"set_by": "the products' parting", "ΔH_kJ_per_mol": 440, "log10_of_the_prefactor_of_exp(−ΔH/RT)_per_s": 17.8}}}, "species": [{"species": "Hf(NH2)3(NMe2)", "name": "triamido(dimethylamido)hafnium", "formula": "C2H12HfN4", "spin": "singlet", "starts_relaxed": {"by the learned potential": 32, "by DFT, until clearly higher": 3}, "in_PBE0-D3(BJ)": {"bonds_to_the_centre": [{"ligand": "NH2", "count": 3, "distances_Å": {"Hf–N": 2.034}, "bond_order": 1.04, "relaxed_force_constant_N_per_m": 310, "ligand's_intrinsic_charge_e": -0.36}, {"ligand": "NMe2", "count": 1, "distances_Å": {"Hf–N": 2.018}, "bond_order": 1.0, "relaxed_force_constant_N_per_m": 316, "ligand's_intrinsic_charge_e": -0.32}], "angles_degrees": {"N–Hf–N": [108, 109, 110, 114]}, "centre's_charge_e": {"intrinsic": 1.45, "Bader": 2.5}, "dipole_moment_D": 0.32, "highest_filled_level_eV": -6.17, "orbital_gap_eV": 5.76, "zero_point_energy_kJ_per_mol": 405.9, "entropy_at_298_K_J_per_mol_K": 470, "strongest_harmonic_infrared_bands_[cm⁻¹,km/mol]": [[441, 227], [603, 290], [992, 118], [1545, 139], [2970, 212]], "atoms_Å": "Hf 0.000 0.000 0.000; N -0.111 -1.190 1.646; H -0.052 -0.877 2.604; H -0.104 -2.199 1.637; N 0.931 -1.037 -1.491; H 0.519 -1.301 -2.374; H 1.899 -1.326 -1.504; N 0.943 1.733 0.520; H 1.931 1.853 0.690; H 0.505 2.641 0.581; C -1.916 1.312 -1.792; N -1.863 0.470 -0.619; C -3.169 0.125 -0.124; H -2.430 2.263 -1.592; H -2.439 0.822 -2.625; H -0.908 1.561 -2.145; H -3.084 -0.510 0.759; H -3.757 -0.418 -0.878; H -3.747 1.018 0.154"}}, {"species": "Hf(NH2)2(NMe2)", "name": "diamido(dimethylamido)hafnium", "formula": "C2H10HfN3", "spin": "doublet", "⟨S²⟩_in_ωB97M-V": 0.752, "starts_relaxed": {"by the learned potential": 32, "by DFT, until clearly higher": 1}, "in_PBE0-D3(BJ)": {"bonds_to_the_centre": [{"ligand": "NH2", "count": 2, "distances_Å": {"Hf–N": 2.022}, "bond_order": 1.09, "relaxed_force_constant_N_per_m": 316, "ligand's_intrinsic_charge_e": -0.36}, {"ligand": "NMe2", "count": 1, "distances_Å": {"Hf–N": 2.012}, "bond_order": 1.03, "relaxed_force_constant_N_per_m": 323, "ligand's_intrinsic_charge_e": -0.32}], "angles_degrees": {"N–Hf–N": [120]}, "centre's_charge_e": {"intrinsic": 1.03, "Bader": 1.91}, "centre's_intrinsic_spin_population": 1.04, "dipole_moment_D": 0.21, "highest_filled_level_eV": -4.02, "orbital_gap_eV": 2.98, "zero_point_energy_kJ_per_mol": 339.9, "entropy_at_298_K_J_per_mol_K": 432, "strongest_harmonic_infrared_bands_[cm⁻¹,km/mol]": [[442, 168], [617, 198], [991, 107], [1550, 112], [2978, 194]], "atoms_Å": "Hf 0.000 0.000 0.000; N -1.458 -0.294 1.370; H -1.511 0.153 2.276; H -2.259 -0.903 1.284; N 1.515 1.276 0.407; H 2.296 1.504 -0.194; H 1.624 1.805 1.262; C -1.097 -1.902 -2.126; N -0.056 -0.975 -1.759; C 0.940 -0.823 -2.789; H -1.838 -1.995 -1.325; H -0.698 -2.907 -2.319; H -1.633 -1.577 -3.028; H 1.441 -1.775 -3.015; H 1.715 -0.113 -2.483; H 0.505 -0.447 -3.725"}}, {"species": "NH2", "name": "aminyl radical", "formula": "H2N", "smiles": "[NH2]", "spin": "doublet", "⟨S²⟩_in_ωB97M-V": 0.753}], "notes_on_the_results": {"doubts": ["In PBE0-D3(BJ), Hf(NH2)3(NMe2) keeps 1 stray imaginary mode, of up to 50i cm⁻¹, which pushing the atoms that way didn't remove."]}, "run_times": ["search over shapes, conformers and spins, with the learned potential OrbMol-v2, 3 runs (3 to 19 atoms): 13 to 126 s each on 4 vCPUs (AMD EPYC).", "PBE0-D3(BJ) relaxations and vibrations, in the DFT code, 2 runs (16 to 19 atoms): 447 to 715 s each on 8 vCPUs (AMD EPYC).", "single points in four functionals, with PBE0's charges and bond orders, in the DFT code, 2 runs (16 to 19 atoms): 169 to 264 s each on 8 vCPUs (AMD EPYC).", "PBE0-D3(BJ) relaxations and vibrations, in the DFT code (3 atoms): 11 s on 4 vCPUs (AMD EPYC).", "single points in four functionals, with PBE0's charges and bond orders, in the DFT code (3 atoms): 13 s on 4 vCPUs (AMD EPYC).", "PBE0 single points without and with spin–orbit coupling, in the DFT code (19 atoms): 12 s on 8 vCPUs (AMD EPYC).", "CCSD(T) in a triple-zeta basis, and MP2 in a quadruple-zeta one, in the DFT code, 2 runs (16 to 19 atoms): 312 to 849 s each on 32 vCPUs (AMD EPYC).", "PBE0 single points without and with spin–orbit coupling, in the DFT code, 2 runs (3 to 16 atoms): 6 to 137 s each on 4 vCPUs (AMD EPYC).", "CCSD(T) in a triple-zeta basis, and MP2 in a quadruple-zeta one, in the DFT code, in which at least one calculation stopped for want of memory (16 atoms): 179 s on 16 vCPUs (AMD EPYC).", "CCSD(T) in a triple-zeta basis, and MP2 in a quadruple-zeta one, in the DFT code (3 atoms): 6 s on 4 vCPUs (AMD EPYC).", "PBE0-D3(BJ) single points of the two unrelaxed fragments, in the DFT code (16 atoms): 27 s on 4 vCPUs (AMD EPYC)."]}